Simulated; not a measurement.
{"formula": "Sr2FeGa3", "space_group": "P6_3/mmc", "property": "orbital make-up of the electronic states", "method": {"name": "r²SCAN, with Löwdin's projections of the states", "program": "our DFT code", "known_error": "In our tests on 61 crystals, our DFT code and VASP agreed within 0.05 eV on a centre and 1 point on a share nine times in ten, but another choice of orbitals often changes a share by 10 to 60% of itself, and typically moves a centre by 0.1 eV, or by 0.3 for an early metal's d and 0.7 for a metal's p."}, "notes": ["Our DFT code projects the states on free atoms' orbitals, made orthogonal by Löwdin's method, and our own script averages over energy, so counts and shares are approximate.", "A shell's centre is the mean energy of the middle 80% of its filled states, over all its element's atoms, and its marks are the means around their 10% and 90% points. Its count includes its share of the bonds, so a formally empty shell has one too.", "Energies are from the Fermi level, and states are counted down to −12 eV, or −17 for Ga 4s and Ga 4p. A shell may have gaps between its marks, so its centre is a mean and needn't be a level. Weight in a distant band can pull a mark far out, and the centre too.", "Densities of states are of both spins, and are converged to about 5%, except beside narrow peaks and in dips. Those at the Fermi level are averaged over about 0.1 eV, so beside a steep edge they take in its tail.", "The rest of the states lies in shells that aren't named, such as most elements' outer s, or in no orbital, as between the atoms. Most metals' empty p shells aren't projected on, so their neighbours' counts and shares take in part of that weight.", "The empty d shell of Sr is projected on for the shares, and not for the counts.", "The d shell of Sr is wide enough to take in part of the neighbours' states, so its weight at the Fermi level can be too high.", "The remaining notes are on the crystal's structure and ground state.", "r²SCAN puts the magnetic metals Cr, Fe and Co too low in energy beside many of their compounds, so one that has been made can seem unstable, most of all where that element is among its competing phases.", "r²SCAN can give a metal moments that are too large, or that the real one lacks, and can choose the wrong order."], "caution": "The crystal's structure or ground state is in some doubt; see the notes after the results.", "values": {"filled_shells": {"Fe 3d": {"electrons_per_atom": 6.6, "centre_eV": -2.66, "lower_mark_eV": -3.9, "upper_mark_eV": -0.6}, "Ga 4s": {"electrons_per_atom": 1.4, "centre_eV": -5.92, "lower_mark_eV": -8.8, "upper_mark_eV": -2.3}, "Ga 4p": {"electrons_per_atom": 2.7, "centre_eV": -2.16, "lower_mark_eV": -6.1, "upper_mark_eV": -0.5}}, "states_at_the_fermi_level_per_eV_per_atom": 0.32, "mean_states_per_eV_per_atom_in_ranges_from_the_fermi_level": {"−1.5 to 0 eV": 0.7, "−0.3 to 0 eV": 0.43, "0 to 0.3 eV": 0.34, "0 to 1.5 eV": 0.56}, "shares_at_the_fermi_level_percent": {"Fe 3d": 39, "Ga 4p": 28, "Sr 4d": 23, "Ga 4s": 5, "the rest": 5}, "states_at_the_fermi_level_per_eV_per_atom_of_its_element": {"Sr 4d": 0.22, "Fe 3d": 0.74, "Ga 4s": 0.031, "Ga 4p": 0.18}}, "structure": {"cell": {"a": 6.092, "c": 8.421}, "sites": [["Sr", "4f", "1/3", "2/3", 0.0479], ["Fe", "2a", 0, 0, 0], ["Ga", "6h", 0.8549, 0.7098, 0.25]], "relaxed_in": "r²SCAN", "starting_structure": "a guess, made by putting other elements into a known structure and scaling its cell"}, "ground_state": {"method": "r²SCAN", "program": "our DFT code", "energy_above_hull_meV_per_atom": 192, "magnetic_order": "antiferromagnetic", "kind_of_order_is_decided_in_this_method": false}, "notes_on_the_results": {"notes": ["Within 1.5 eV of the Fermi level the density of states, per eV and atom and averaged over about 0.1 eV, is highest (0.91) at −0.95 eV. It stays above half of that from −1.93 to −0.18 eV, which reaches beyond those 1.5 eV. Within 1.5 eV of the Fermi level it is lowest (0.32) at +0.05 eV.", "The remaining notes are on the crystal's structure and ground state.", "The magnetic order is undecided, since the lowest states are too close to rank with confidence."]}, "run_times": {"this_property": ["Our DFT code, r²SCAN single point with density of states, 2 runs (12 atoms, 245 k-points, 1,352-point k-mesh for the density of states, spin-polarised): 69 to 70 s each on 16 vCPUs (AMD EPYC).", "Of these, the runs added for the analysis of the shells (methods run: r²SCAN) used 18 vCPU-minutes.", "Of these, the runs added for the analysis of the Fermi level (methods run: r²SCAN) used 19 vCPU-minutes.", "A calculation may also rest on runs that weren't added for it."]}}